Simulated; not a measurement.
{"formula": "Ti2Ni21B6", "space_group": "Fm-3m", "property": "plasma frequency and Fermi velocity", "method": {"name": "r²SCAN", "program": "The DFT code and BoltzTraP2 26.3.1", "known_error": "In our tests on 28 metals, its plasma frequencies missed the measured ones by 13% in the median and were mostly too high, most of all in the magnets Fe and FeSn, at 1.7 and 2.6 times the measured."}, "notes": ["BoltzTraP2 interpolated the bands from 195 irreducible k-points. The sums over the Fermi surface are at 300 K, without spin–orbit coupling. The plasma frequency is Drude's, unscreened. All electrons are taken to have one mean free path λ, which isn't calculated. Correlations that make electrons heavier are left out.", "These are the figures of the magnetic order that is given, and can change much with that order."], "caution": "The crystal's structure or ground state is in some doubt; see the notes after the results.", "values": {"plasma_frequency_eV": 3.06, "rms_fermi_velocity_1e5_m_per_s": 2.22, "resistivity_times_mean_free_path_1e-16_ohm_m2": 13.1, "spin_polarisation_of_current_percent": 1}, "structure": {"cell": {"a": 10.386}, "sites": [["Ti", "8c", 0.25, 0.25, 0.25], ["Ni", "4a", 0, 0, 0], ["Ni", "32f", 0.3829, 0.3829, 0.3829], ["Ni", "48h", 0, 0.1698, 0.1698], ["B", "24e", 0.2696, 0, 0]], "relaxed_in": "r²SCAN", "starting_structure": "a calculated one from the Materials Project"}, "ground_state": {"method": "r²SCAN", "program": "dft", "energy_above_hull_meV_per_atom": 0, "magnetic_order": "ferromagnetic", "kind_of_order_is_decided_in_this_method": false}, "notes_on_the_results": {"notes": ["The mean plasma frequency is 2.17 eV for the majority spin and 2.15 eV for the minority spin, which add in squares. In these sums the two spins have 0.31 and 0.39 states per eV and atom, with root-mean-square velocities of 2.37 and 2.09 × 10⁵ m/s. With one relaxation time, the current's spin polarisation is 1%, in favour of the majority spin.", "The remaining notes are on the crystal's structure and ground state.", "The magnetic order is undecided, since the lowest states are too close to rank with confidence. DFT often gives a metal weak moments that the real one lacks, so this one's may not be real."]}, "run_times": {"this_property": ["r²SCAN single point with band energies, 10 runs (29 atoms, 7×7×7 k-mesh, spin-polarised): from 40 s (bands at 20 k-points) to 2.0 min (bands at 195 k-points) on 16 vCPUs (AMD EPYC), summing to 14 min.", "BoltzTraP2, band interpolation and Boltzmann transport, 4 runs (29 atoms): from 9 s (29 bands, 20 irreducible k-points) to 15 s (31 bands, 195 irreducible k-points) on 4 vCPUs (AMD EPYC), summing to 46 s.", "Together these used 3.7 vCPU-hours."]}}